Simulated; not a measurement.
{"formula": "Ba3Ag3Au", "space_group": "C2/m", "property": "Bader charges", "method": {"name": "r²SCAN, with Bader's analysis of the density", "program": "our DFT code", "known_error": "In our tests on over 100 crystals, our DFT code's and VASP's mean charges of an element differed by 0.01 e in the median, and by about 0.3 e at most, in perchlorates, where our DFT code's match a calculation with all the electrons."}, "notes": ["Sites are numbered by element in the order of the structure's list, and are given only where an element's atoms differ by 0.05 e or more.", "A Bader charge is not an oxidation state: in a salt it's usually smaller, and in an alloy it also counts how the atoms share the space.", "Our own script averages the atoms' charges, and gives any maximum of the density on a bond between two like atoms of a non-metal or metalloid to those atoms.", "Electrons between the atoms, as in an electride, count as an atom's unless the density has a maximum there.", "The values leave out spin–orbit coupling."], "structure": {"cell": {"a": 12.172, "b": 4.745, "c": 17.22, "beta": 110.26}, "sites": [["Ba", "4i", 0.0265, 0, 0.2665], ["Ba", "4i", 0.1765, 0, 0.5779], ["Ba", "4i", 0.3249, 0, 0.9043], ["Ag", "4i", 0.0577, 0, 0.9438], ["Ag", "4i", 0.3216, 0, 0.2682], ["Ag", "4i", 0.4719, 0, 0.5771], ["Au", "4i", 0.3936, 0, 0.1258]], "relaxed_in": "r²SCAN", "starting_structure": "a calculated one from the Alexandria database"}, "values": {"mean_charges_e": {"Ba": 1.19, "Ag": -0.86, "Au": -1.01}, "charges_of_unlike_sites_e": {"Ba1": 1.18, "Ba2": 1.11, "Ba3": 1.29, "Ag1": -0.53, "Ag2": -0.96, "Ag3": -1.09}, "mean_basin_volumes_Å3": {"Ba": 31.7, "Ag": 35.0, "Au": 33.1}}, "ground_state": {"method": "r²SCAN", "program": "our DFT code", "energy_above_hull_meV_per_atom": 26, "magnetic_order": "none"}, "run_times": {"this_property": ["Our DFT code, r²SCAN single point with Bader charges (14 atoms, 225 k-points): 38 s on 16 vCPUs (AMD EPYC)."]}}